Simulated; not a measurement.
{"formula": "Rb5AuPoO2", "space_group": "P4/mmm", "property": "refractive index and optical absorption", "method": {"name": "r²SCAN+rVV10 by independent particles, moved to HSE06's gap, without excitons, local fields, phonons or spin–orbit coupling", "program": "dft", "known_error": "In our tests on 54 crystals with direct gaps over 1.2 eV, it missed the refractive index measured below the gap by 3% on average, while Abbe numbers were about a quarter too high, and absorption near the edge was often only half the measured."}, "notes": ["If p, d or f levels of Au and Po form a band edge, spin–orbit coupling mixes them, which can brighten a weak or forbidden transition, though not one that parity forbids, and can shrink the spread between polarisations.", "The onsets share the error of HSE06's gap. We have no test against measurement on compounds of Po or At, and in our tests on 56 of Tl, Pb or Bi, HSE06 without spin–orbit coupling missed the measured gap by 0.5 eV on average, and was usually too wide.", "The remaining notes are on the crystal's structure and ground state.", "Nearly all the compounds of Po from which the hull is built are copies of like elements' compounds, so a missing competing phase is likelier than usual.", "In our tests on compounds of Rh, Ir, Pd, Pt or Au with oxygen or a halogen, the gap in r²SCAN+rVV10 was typically 30 to 50% narrower than HSE06's, which may itself be too wide.", "With spin–orbit coupling a gap in r²SCAN+rVV10 is usually too narrow, so it needn't be nearer the real one than the gap without."], "caution": "Some of these results are doubtful; see the notes after them.", "values": {"refractive_index_at_long_wavelengths": 1.86, "electronic_permittivity": 3.48, "refractive_index_at_589_nm": 1.95, "refractive_index_at_589_nm_by_polarisation": {"across c": 1.9, "along c": 2.06}, "birefringence_at_long_wavelengths": 0.115, "birefringence_at_589_nm": 0.157, "abbe_number": null, "onset_of_direct_absorption_at_1_per_μm_eV": 2.81, "onset_above_band_gap_eV": 0.54, "onset_of_direct_absorption_at_10_per_μm_eV": 3.63, "direct_absorption_at_589_nm_per_μm": 0, "efficiency_of_an_ideal_solar_cell_0.5_μm_thick_by_direct_absorption_percent": 5.8}, "structure": {"cell": {"a": 5.653, "c": 9.487}, "sites": [["Rb", "1a", 0, 0, 0], ["Rb", "4i", 0, 0.5, 0.2688], ["Au", "1b", 0, 0, 0.5], ["Po", "1c", 0.5, 0.5, 0], ["O", "2g", 0, 0, 0.289]], "relaxed_in": "r²SCAN+rVV10", "starting_structure": "a guess, made by putting other elements into another crystal's structure, with its cell estimated from like compounds, by learned potentials and a fit to DFT's volumes"}, "ground_state": {"method": "r²SCAN+rVV10", "program": "dft", "energy_above_hull_meV_per_atom": 0, "magnetic_order": "none"}, "notes_on_the_results": {"notes": ["Every transition is moved up by 1.09 eV, which makes the least direct gap 2.37 eV, as in HSE06. The band gap in HSE06 is 2.26 eV, and without phonons nothing is absorbed between the two.", "The transition across r²SCAN+rVV10's least direct gap, at X, is forbidden or nearly so: its Kane energy 2|p|²/m is under 0.01 eV. The first transition at that point whose mean Kane energy is 1 eV or more lies 2.63 eV higher.", "Direct absorption that is under 1 per μm, but can still matter in a thick piece, begins at the least direct gap of 2.37 eV.", "Some polarisation reaches 1 per μm at 2.78 eV, and at 3.18 eV all of them do, a spread of 0.40 eV. By axis, it is first reached at 3.18 eV across c and 2.78 eV along c. In between, the strongest absorption falls back to 1.2 per μm, at 3.18 eV.", "Up to 9 eV, the mean ε₂, smoothed by 0.1 eV, has peaks of 2.1 at 3.8 eV, 3.9 at 5.4 eV, 4.7 at 6.4 eV and 4.3 at 7.0 eV.", "The mean index rises by 0.0923 from 656 to 486 nm, for an Abbe number of 10.3, which doesn't count, since the crystal absorbs at or near those wavelengths.", "Sunlight (AM1.5G) offers 9.5 mA/cm² above the band gap of 2.26 eV, of which a film 500 nm thick on a mirror, with no reflection at its front, absorbs 3.2 by direct transitions. With only the radiative loss of a perfect absorber with that gap, a film's efficiency would be 5.8%.", "Spin–orbit coupling, which is left out, narrows the least direct gap by 0.36 eV, and may move the onsets by as much. The absorption at 589 nm could then be much stronger. A solar cell's efficiency could be far from this one."]}, "run_times": {"this_property": ["HSE06 single point with band energies (9 atoms, 75 k-points, bands at 4 k-points): 12 s on 16 vCPUs (AMD EPYC).", "r²SCAN+rVV10 single point with independent-particle optics, 2 runs (9 atoms, 75 k-points): 30 s (1 k-point for the optics, 16 empty bands) and 3.1 min (53 empty bands, k·p interpolation between the k-points) on 4 vCPUs (Intel Xeon).", "Together these used 18 vCPU-minutes."]}}